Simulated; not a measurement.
{"formula": "La3Ir3Ga", "space_group": "Cmcm", "property": "Mössbauer parameters", "of": {"nucleus": "193Ir"}, "method": {"name": "r²SCAN", "program": "dft", "known_error": "These runs use's own PAW data, which differ from the ground state's."}, "notes": ["Spin–orbit coupling is left out, which can move the gradients at and beside Ir. In our tests it moved some heavy elements' by next to nothing, and Bi's in Bi₂Se₃ by over half."], "values": {"sites": {"Ir1": {"isomer_shift_mm_per_s": 2.21, "quadrupole_splitting_mm_per_s": 4.84, "Vzz_1e21_V_per_m2": 31.4, "asymmetry": 0.02, "Vzz_axis": "along a"}, "Ir2": {"isomer_shift_mm_per_s": 1.21, "quadrupole_splitting_mm_per_s": 4.85, "Vzz_1e21_V_per_m2": 29.1, "asymmetry": 0.71, "Vzz_axis": "at 89° to its shortest bond (to Ga)"}}, "mean_isomer_shift_mm_per_s": 1.54}, "structure": {"cell": {"a": 4.172, "b": 10.871, "c": 14.094}, "sites": [["La", "4c", 0, 0.0175, 0.25], ["La", "8f", 0, 0.2911, 0.1077], ["Ir", "4c", 0, 0.7378, 0.25], ["Ir", "8f", 0, 0.4239, 0.5866], ["Ga", "4a", 0, 0, 0]], "relaxed_in": "r²SCAN", "starting_structure": "a calculated one from the Alexandria database"}, "ground_state": {"method": "r²SCAN", "program": "dft", "energy_above_hull_meV_per_atom": 40, "magnetic_order": "none"}, "notes_on_the_results": {"notes": ["The parameters are for atoms at rest. Velocities are for the γ ray of 73 keV. The splitting has the sign of eQVzz, for the ground level's tabulated quadrupole moment Q of +751 mb (Stone, IAEA, INDC(NDS)-0833, 2021). A site's number counts its element's sites in the structure's order.", "By Löwdin's projections in the DFT code, Ir1's d orbitals hold 8.06 electrons, and dxy + dx²−y² − (dxz + dyz)/2 − dz² is −0.06, with z along the axis of Vzz; Ir2's d orbitals hold 8.14 electrons, and dxy + dx²−y² − (dxz + dyz)/2 − dz² is −0.09, with z along the axis of Vzz. These counts move charge from anions to cations, so they compare only between sites with like neighbours, and to about 0.03 electron. A positive imbalance makes Vzz more positive, but uneven p orbitals, which aren't counted, often outweigh it.", "The isomer shift is against Ir metal, from the density at the nucleus by a straight line that is fitted to the measured shifts of 7 sites. So few sites make the known error itself unsure, and five of them are complex ions, which we calculated in salts of our own choice."]}, "run_times": {"this_property": ["r²SCAN single point with electric field gradients (14 atoms, 648 k-points): 5.1 min on 4 vCPUs (Intel Xeon).", "r²SCAN single point with electric field gradients on a coarser k-mesh as a check (14 atoms, 288 k-points): 93 s on 4 vCPUs (Intel Xeon).", "r²SCAN single point (14 atoms, 288 k-points): 14 s on 16 vCPUs (AMD EPYC).", "Together these used 30 vCPU-minutes."]}}